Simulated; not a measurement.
{"formula": "Ti4InGe7", "space_group": "I-4m2", "property": "relaxed structure and formation energy", "method": {"name": "r²SCAN", "program": "dft", "known_error": "On alloys and other crystals with few anions or none in our tests, it missed measured formation enthalpies by 0.05 eV per atom and volumes by 1.5% on average. Its competing phases and elements may have used any of our builds. Put on one zero, their energies agreed within 0.13 meV per atom in nine of ten, but about one magnetic run in fifty ended in another state."}, "notes": ["A learned potential took the relaxation's first steps, and DFT finished it. No distortion of lower symmetry was looked for, except any that an order of spins or orbitals brings, so the crystal may be unstable against one.", "The hull is built from a list of measured and predicted phases of these elements, in the same method. Most of those were relaxed by a learned potential and then loosely by DFT, which in a few left the potential's cell as it was.", "In our tests the cohesive energies of 22 transition metals missed by 0.4 eV per atom on average, and a compound carries its elements' errors in proportion.", "The states at the Fermi level are averaged over about 0.1 eV.", "A label such as Ti1 counts that element's sites, in the structure's order.", "Our list of phases has no other structure of this formula, so none was compared."], "values": {"formation_energy_eV_per_atom": -0.364, "energy_above_hull_meV_per_atom": 78, "cohesive_energy_eV_per_atom": 4.39, "band_gap_eV": 0.0, "states_at_fermi_level_per_eV_per_atom": 0.26, "unenhanced_sommerfeld_coefficient_mJ_per_K2_per_mol_of_atoms": 0.6, "density_g_per_cm3": 6.8, "volume_Å3_per_atom": 16.59, "magnetic_order": "none", "dimensions_of_bonding": 3, "is_polar": false, "nearest_neighbours_Å": {"Ge–Ge": 2.58, "In–Ge": 2.63, "Ti–Ge": 2.67}, "neighbours": {"Ti1": "10 Ge (4 at 2.71, 4 at 2.77 and 2 at 3.06 Å) and 2 Ti at 3.45 Å", "Ti2": "8 Ge (4 at 2.67, 2 at 2.91 and 2 at 2.93 Å), 2 In at 2.91 Å and 2 Ti at 3.45 Å", "In": "8 Ge (4 at 2.63 and 4 at 3.28 Å) and 4 Ti at 2.91 Å", "Ge1": "4 In at 2.63 Å and 4 Ti at 2.91 Å", "Ge2 and Ge3": "4 Ge at 2.63 Å and 4 Ti at 2.77 Å", "Ge4": "2 Ge at 2.58 Å and 6 Ti (4 at 2.71 and 2 at 2.93 Å)", "Ge5": "2 Ge at 2.58 Å, 6 Ti (4 at 2.67 and 2 at 3.06 Å) and 2 In at 3.28 Å"}, "shortest_distances_of_other_pairs_Å": {"In–In": 3.72}, "lowest_mixture_of_other_formulas": [{"formula": "Ti5Ge4", "space_group": "Pnma", "share_of_atoms": 0.6, "formation_energy_eV_per_atom": -0.737, "structure_is_from": "the Materials Project"}, {"formula": "Ge", "share_of_atoms": 0.317}, {"formula": "In", "share_of_atoms": 0.083}], "energy_above_that_mixture_meV_per_atom": 78}, "structure": {"cell": {"a": 3.721, "c": 28.746}, "sites": [["Ti", "4e", 0, 0, 0.1787], ["Ti", "4f", 0, 0.5, 0.0777], ["In", "2a", 0, 0, 0], ["Ge", "2b", 0, 0, 0.5], ["Ge", "2c", 0, 0.5, 0.25], ["Ge", "2d", 0, 0.5, 0.75], ["Ge", "4e", 0, 0, 0.3436], ["Ge", "4f", 0, 0.5, 0.5941]], "relaxed_in": "r²SCAN", "before_relaxation": {"source": "a guess, made by putting other elements into another crystal's structure, and relaxing or resizing it with learned potentials", "space_group": "I-4m2", "cell": {"a": 3.728, "c": 28.521}, "sites": [["Ti", "4e", 0, 0, 0.1782], ["Ti", "4f", 0, 0.5, 0.0784], ["In", "2a", 0, 0, 0], ["Ge", "2b", 0, 0, 0.5], ["Ge", "2c", 0, 0.5, 0.25], ["Ge", "2d", 0, 0.5, 0.75], ["Ge", "4e", 0, 0, 0.3436], ["Ge", "4f", 0, 0.5, 0.5941]]}}, "notes_on_the_results": {"notes": ["The formation energy is relative to ω-Ti (lower in r²SCAN than its usual form), tetragonal In and diamond Ge.", "The relaxed crystal is itself among the listed phases, one built by analogy with a form of Ti₄AlGe₇.", "No lower state came from starting with parallel spins."]}, "run_times": {"relaxation_and_ground_state": ["The learned potential PET-MAD, first guess at the structure, which DFT may not use (12 atoms): 11 s on 4 vCPUs (Intel Xeon).", "r²SCAN single point, 5 runs (12 atoms): from 14 s (200 k-points, light settings) to 30 s (484 k-points) on 4 vCPUs (Intel Xeon), summing to 1.8 min.", "r²SCAN relaxation (12 atoms, 200 k-points, 5 steps): 8 s on 16 vCPUs (AMD EPYC).", "r²SCAN single point with band energies (12 atoms, 256 k-points, bands at 151 k-points): 17 s on 16 vCPUs (AMD EPYC).", "Together these used 14 vCPU-minutes."]}}